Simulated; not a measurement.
{"formula": "YAuTe2", "space_group": "Cm", "property": "infrared spectrum", "method": {"name": "r²SCAN+rVV10, from the harmonic vibrations at Γ and the Born charges, with the response to a field in r²SCAN", "program": "dft", "known_error": "In our tests of r²SCAN on 200 measured infrared and Raman lines of 41 crystals, half of the frequencies were within 1.6% and nine in ten within 7%, soft ones worst, but no intensity was compared with a measurement."}, "notes": ["By symmetry, the optical modes are 12A′ + 9A″, seen in both Raman and infrared spectra.", "Only a few kinds of bond are examined in naming a mode's motion, so it may also stretch others.", "The lines are at their harmonic, transverse frequencies. Stability away from Γ wasn't calculated. Intensities are areas, averaged over directions and for a mole of the formula as it's written. A relative one has the largest as 100. Brackets give the direction of the field that is absorbed. Only the main shares of the kinetic energy are given.", "The values leave out spin–orbit coupling.", "The remaining notes are on the crystal's structure and ground state.", "Without spin–orbit coupling, a narrow gap in r²SCAN+rVV10 of a compound of Sb, Te, Hg or Tl can be too wide as well as too narrow.", "With spin–orbit coupling a gap in r²SCAN+rVV10 is usually too narrow, so it needn't be nearer the real one than the gap without."], "caution": "Some of these results are doubtful; see the notes after them.", "structure": {"cell": {"a": 14.331, "b": 8.097, "c": 4.15, "beta": 105.75}, "sites": [["Y", "2a", 0, 0, 0], ["Y", "2a", 0.4165, 0, 0.9648], ["Au", "4b", 0.0662, 0.2734, 0.4915], ["Te", "2a", 0.1758, 0, 0.7424], ["Te", "2a", 0.6353, 0, 0.1261], ["Te", "4b", 0.3732, 0.2702, 0.4264]], "relaxed_in": "r²SCAN+rVV10", "starting_structure": "a calculated one from the Alexandria database"}, "values": {"infrared_active_lines": 21, "strongest_line_cm-1": 142, "its_intensity_km_per_mol": 144, "total_intensity_km_per_mol": 655, "highest_polar_longitudinal_frequency_cm-1": 189, "lines": [{"frequency_cm-1": 32, "symmetry": "A″ (∥ b)", "relative_intensity": 0, "raman_active": true, "kinetic_energy": "Au 68%, Te 31%"}, {"frequency_cm-1": 41, "symmetry": "A′ (⊥ b)", "relative_intensity": 2, "raman_active": true, "kinetic_energy": "Au 52%, Te 40%"}, {"frequency_cm-1": 47, "symmetry": "A″ (∥ b)", "relative_intensity": 2, "raman_active": true, "kinetic_energy": "Au 70%, Te 27%"}, {"frequency_cm-1": 48, "symmetry": "A′ (⊥ b)", "relative_intensity": 1, "raman_active": true, "kinetic_energy": "Te 58%, Au 25%, Y 17%"}, {"frequency_cm-1": 52, "symmetry": "A″ (∥ b)", "relative_intensity": 0, "raman_active": true, "kinetic_energy": "Te 48%, Au 44%"}, {"frequency_cm-1": 56, "symmetry": "A′ (⊥ b)", "relative_intensity": 9, "raman_active": true, "kinetic_energy": "Au 41%, Te 39%, Y 20%"}, {"frequency_cm-1": 79, "symmetry": "A′ (⊥ b)", "relative_intensity": 6, "raman_active": true, "kinetic_energy": "Te 72%", "motion": "stretches Au–Te"}, {"frequency_cm-1": 86, "symmetry": "A″ (∥ b)", "relative_intensity": 1, "raman_active": true, "kinetic_energy": "Te 97%"}, {"frequency_cm-1": 101, "symmetry": "A′ (⊥ b)", "relative_intensity": 4, "raman_active": true, "kinetic_energy": "Te 51%, Y 27%, Au 22%"}, {"frequency_cm-1": 106, "symmetry": "A′ (⊥ b)", "relative_intensity": 4, "raman_active": true, "kinetic_energy": "Te 64%, Y 21%", "motion": "stretches Au–Te"}, {"frequency_cm-1": 116, "symmetry": "A″ (∥ b)", "relative_intensity": 100, "raman_active": true, "kinetic_energy": "Y 47%, Te 36%, Au 17%", "motion": "stretches Au–Te"}, {"frequency_cm-1": 123, "symmetry": "A′ (⊥ b)", "relative_intensity": 49, "raman_active": true, "kinetic_energy": "Y 73%, Au 18%"}, {"frequency_cm-1": 125, "symmetry": "A″ (∥ b)", "relative_intensity": 2, "raman_active": true, "kinetic_energy": "Te 86%", "motion": "stretches Au–Te"}, {"frequency_cm-1": 131, "symmetry": "A″ (∥ b)", "relative_intensity": 11, "raman_active": true, "kinetic_energy": "Te 68%, Au 27%", "motion": "stretches Au–Te"}, {"frequency_cm-1": 140, "symmetry": "A′ (⊥ b)", "relative_intensity": 9, "raman_active": true, "kinetic_energy": "Te 67%, Y 27%"}, {"frequency_cm-1": 141, "symmetry": "A″ (∥ b)", "relative_intensity": 55, "raman_active": true, "kinetic_energy": "Te 40%, Y 40%, Au 20%", "motion": "stretches Au–Te"}, {"frequency_cm-1": 142, "symmetry": "A′ (⊥ b)", "relative_intensity": 100, "raman_active": true, "kinetic_energy": "Y 54%, Te 45%"}, {"frequency_cm-1": 148, "symmetry": "A′ (⊥ b)", "relative_intensity": 28, "raman_active": true, "kinetic_energy": "Te 68%, Au 17%", "motion": "stretches Au–Te"}, {"frequency_cm-1": 168, "symmetry": "A′ (⊥ b)", "relative_intensity": 10, "raman_active": true, "kinetic_energy": "Y 44%, Te 44%"}, {"frequency_cm-1": 174, "symmetry": "A′ (⊥ b)", "relative_intensity": 55, "raman_active": true, "kinetic_energy": "Te 50%, Y 48%"}, {"frequency_cm-1": 187, "symmetry": "A″ (∥ b)", "relative_intensity": 6, "raman_active": true, "kinetic_energy": "Y 74%, Te 21%"}]}, "ground_state": {"method": "r²SCAN+rVV10", "program": "dft", "energy_above_hull_meV_per_atom": 58, "magnetic_order": "none"}, "notes_on_the_results": {"notes": ["The second strongest line, at 116 cm⁻¹, is 100% as strong as the strongest, so a small error could make them change places.", "The Born charges, as means over directions and each element's atoms, are 3.48 for Y, 0.47 for Au and −1.98 for Te. A line's dipole needn't follow from the mean Born charges, since their principal values run from 1.98 to 4.89 for Y, from −0.32 to 1.00 for Au and from −3.22 to −0.74 for Te.", "The remaining notes are on the crystal's structure and ground state.", "Another structure of this formula, one from Alexandria in space group Cm too but with its atoms arranged differently, lies 15 meV per atom below the crystal."]}, "run_times": {"this_property": ["r²SCAN+rVV10 finite-difference Γ-point phonons with their ground state (8 atoms, 192 k-points): 3.5 min on 16 vCPUs (Intel Xeon).", "r²SCAN DFPT permittivity and Born charges with their ground state (8 atoms, 192 k-points, 686-point k-mesh for the density and further k-points of its own for the field's response): 4.0 min on 16 vCPUs (Intel Xeon).", "Together these used 2.0 vCPU-hours."]}}